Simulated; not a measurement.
{"formula": "Yb2MgRuO6", "space_group": "R-3", "property": "Mössbauer parameters", "of": {"nucleus": "99Ru"}, "method": {"name": "r²SCAN", "program": "dft", "known_error": "In our tests its isomer shifts missed 11 measured ones by 0.06 mm/s on average, of a range of 1.9."}, "notes": ["The parameters are for atoms at rest. Velocities are for the γ ray of 89.4 keV. The coupling is eQVzz, for the excited level's tabulated quadrupole moment Q of +231 mb (Stone, IAEA, INDC(NDS)-0833, 2021).", "The hyperfine field rests on the calculated magnetic order, leaves out its orbital and dipolar parts, which can be as large, and isn't given as a value. In our tests on two oxides, with parallel spins, it was 0.9 and 2.9 times the measured one.", "The isomer shift is against Ru metal, from the density at the nucleus by a straight line that is fitted to the measured shifts of 11 sites. Four of those are complex ions, which we calculated in salts of our own choice. We haven't compared this nucleus's calculated couplings with measured ones.", "Spin–orbit coupling is left out, which can move the gradients at and beside Yb. In our tests it moved some heavy elements' by next to nothing, and Bi's in Bi₂Se₃ by over half.", "The gradients are those of the magnetic state, whose order, uneven filling of the orbitals or slight distortion can give a site a gradient or an asymmetry that the structure's symmetry forbids.", "The gradient at Ru depends on how its open d shell is filled, which spin–orbit coupling, left out here, can change. In our tests on four salts of Fe with nearly degenerate d orbitals, the splittings were mostly 1.6 to 3 times too large.", "The remaining notes are on the crystal's structure and ground state.", "r²SCAN binds trivalent Yb too weakly, by about 0.6 eV for each Yb atom beyond its usual error, and divalent YbCl₂ by 0.4, in our tests against measurement. It also puts Yb's filled 4f levels too high, which narrows the gap of a compound of divalent Yb or closes it.", "Beside the open 4f shell of trivalent Ce, Eu or Yb, the gap in r²SCAN usually opens at the 4f levels, and was 4 to 8 times too narrow in our tests on five oxides.", "The magnetic orders were compared without spin–orbit coupling, which is strong on Ru, and can change which is lowest.", "r²SCAN can choose the wrong magnetic order, or give one to a crystal that really has none."], "structure": {"cell": {"a": 5.522, "c": 13.058}, "sites": [["Yb", "6c", 0, 0, 0.2708], ["Mg", "3a", 0, 0, 0], ["Ru", "3b", 0, 0, 0.5], ["O", "18f", 0.0182, 0.4089, 0.2532]], "relaxed_in": "r²SCAN", "starting_structure": "a calculated one from the Alexandria database"}, "values": {"sites": {"Ru": {"isomer_shift_mm_per_s": -0.04, "quadrupole_coupling_mm_per_s": -0.65, "Vzz_1e21_V_per_m2": -8.4, "asymmetry": 0.04, "Vzz_axis": "along c", "contact_hyperfine_field_T": null}}}, "ground_state": {"method": "r²SCAN", "program": "dft", "energy_above_hull_meV_per_atom": 75, "magnetic_order": "antiferromagnetic"}, "notes_on_the_results": {"notes": ["At Ru the calculation gives a contact hyperfine field of size 42.6 T.", "By Löwdin's projections, Ru's d orbitals hold 6.06 electrons, and dxy + dx²−y² − (dxz + dyz)/2 − dz² is −0.27, with z along the axis of Vzz. These counts move charge from anions to cations, so they compare only between sites with like neighbours, and to about 0.03 electron. A positive imbalance makes Vzz more positive, but uneven p orbitals, which aren't counted, often outweigh it."]}, "run_times": {"this_property": ["r²SCAN single point with electric field gradients (20 atoms, 500 k-points, spin-polarised): 5.7 min on 16 vCPUs (AMD EPYC).", "r²SCAN single point, with its SCF unconverged (20 atoms, 500 k-points, spin-polarised): 18 min on 16 vCPUs (Intel Xeon).", "r²SCAN single point (20 atoms, 500 k-points, spin-polarised): 24 min on 32 vCPUs (Intel Xeon).", "Together these used 19 vCPU-hours."]}}